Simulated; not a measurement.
{"material": "amorphous SiO₂/largely crystalline HfO₂ with an oxide layer of 50% Ac and 50% Sn", "family": "dipole layers between amorphous silica and largely crystalline hafnia", "design": {"dopant": "Ac", "codopant": "Sn", "share": 50}, "added_cations_1e14_per_cm2": {"Ac": 3.63, "Sn": 3.63}, "method": "Learned potentials made this structure. NEP89 quenched the two films, and PET-MAD relaxed them, and then, with every mass set to 25 u, melted the middle of the stack at 5000 K, held it at 3200 K for 4.5 ps, cooled it to 1400 K in 9 ps and then to 100 K, and relaxed it. r²SCAN at 500 eV (PAW, Γ point, dipole correction) then relaxed it for up to 12 steps, towards 0.12 eV/Å. Atoms tagged 0 stayed where the potentials put them, and those tagged 2 moved as one body. The undoped stacks' and crystalline oxides' values were calculated beforehand in the DFT code, with the same PAW files. A threshold shift is the vacuum step of a blank, which is the same stack with a layer of HfO₂, less this stack's.", "check_against_measurements": "This method missed its check: for six elements, differences between mean shifts were 0.32 V off, where 0.25 was allowed and predicting no change gives 0.44. That supports a large change's direction, and not its size. The other quantities are unchecked. No measured shift was compared for Ac. No measured shift was compared for Sn.", "limits": "There is no silicon channel, gate metal or fixed charge, and the layer was put at the interface by hand. The potentials have no explicit long-range electrostatics. PET-MAD's energies favour large dipoles more than r²SCAN's do, so it probably exaggerates differences between layers. The slab's free faces can set its gap. The melt's height is fixed by an assumed volume for each oxide, which the added thickness mostly repeats.", "note": "This is one small glass. Its step scatters from glass to glass by 0.6 to 1.2 V, depending on the layer, so only the mean of many is a prediction. A state's shares are as the DFT code divides it among the atoms, and another division would give other shares.", "zero_of_the_shifts": "The blank only adds HfO₂ to HfO₂, which should shift nothing, yet its vacuum step lies 0.26 ± 0.05 V from that of the stack with no layer, for an unknown cause. So the zero of these shifts is unsure by about that much, and those from the blank were mostly more negative than the measured ones.", "threshold_shift_of_all_cells_V": {"mean": -0.503, "standard_error": 0.077, "cells": 111, "mean_from_the_stack_with_no_layer": -0.244}, "r2SCAN": {"vacuum_step_hafnia_less_silica_eV": -0.502, "slab_gap_eV": 2.745, "highest_filled_state_shares": {"O": 0.95, "Si": 0.0, "Hf": 0.05, "Ac": 0.0, "Sn": 0.0}, "lowest_empty_state_shares": {"O": 0.57, "Si": 0.04, "Hf": 0.04, "Ac": 0.01, "Sn": 0.33}, "threshold_shift_V": -1.091, "largest_force_left_eV_per_angstrom": 2.207, "dopants": {"Ac": {"effective_coordination_number": 6.55, "oxygen_bond_angstrom": 2.56, "share_of_its_oxygens_on_Si": 0.19, "share_of_its_oxygens_on_Hf": 0.88}, "Sn": {"effective_coordination_number": 4.79, "oxygen_bond_angstrom": 2.018, "share_of_its_oxygens_on_Si": 0.24, "share_of_its_oxygens_on_Hf": 0.71}}, "Si_O_Si_bridges": 43, "oxygens_on_one_Si": 10, "O_O_bonds": 0}, "structure_from_the_learned_potentials": {"cell_angstrom": [10.5, 10.5, 30.0], "elements": "O O O Si O O Si O O Si Si Si O O Si Si O Si O Si O Si Si Si O O Si O Si O O O Si Si O O Si O O Si O O Si O O O O O O O O O O Si O Si Si O O Si O O O O O O O O Si O O O O O O O Hf Hf Hf Hf Hf Hf O Hf O Hf O O O O Hf O Hf O O O Hf O O Hf O O O O O O Hf Hf O O O O Hf Hf O O O O O O O O O O Hf O O O O O Hf Hf Hf Hf O Hf O Hf O O O O O Hf Ac Sn O O Sn O Sn O O Ac Sn O O Ac O Ac O O O O O O", "tags": "1001000010000011101111011111001000101000010000101111001100011000011101012112222121111112122211222211221111112121212121112122212122112222121212211111111111111111111111", "positions_angstrom": [[1.62, 1.403, 20.062], [1.394, 6.51, 7.681], [8.62, 4.161, 5.423], [0.519, 6.342, 11.098], [8.257, 10.079, 8.963], [5.277, 7.773, 5.895], [3.845, 8.242, 6.463], [9.301, 0.424, 6.861], [5.205, 8.415, 10.272], [4.896, 7.31, 9.174], [1.675, 0.043, 9.049], [8.517, 4.153, 8.551], [9.757, 8.275, 7.595], [2.667, 0.768, 8.012], [8.422, 10.358, 10.56], [7.174, 2.415, 11.367], [6.192, 2.011, 12.604], [6.628, 7.547, 6.749], [4.364, 6.036, 10.047], [3.479, 0.961, 11.308], [4.07, 1.986, 10.168], [7.416, 7.412, 13.338], [4.367, 3.67, 6.466], [5.666, 9.184, 11.589], [9.755, 9.682, 11.207], [9.961, 5.304, 11.723], [8.381, 5.143, 11.443], [0.632, 7.595, 12.14], [2.022, 5.938, 6.298], [6.277, 7.185, 8.316], [7.118, 9.777, 11.254], [3.202, 4.806, 6.332], [3.911, 0.792, 7.001], [8.727, 9.536, 7.512], [6.466, 2.647, 9.905], [3.847, 7.892, 8.067], [10.167, 8.872, 12.561], [3.892, 2.138, 6.043], [4.679, 3.568, 8.055], [0.535, 7.675, 8.401], [0.061, 2.708, 6.592], [8.392, 1.194, 16.674], [7.195, 4.681, 6.094], [7.486, 8.92, 6.681], [1.434, 8.998, 8.645], [0.747, 5.16, 5.581], [7.28, 6.851, 14.812], [3.81, 9.864, 6.22], [10.45, 7.018, 9.75], [8.4, 1.4, 11.061], [6.077, 8.316, 12.931], [2.91, 1.644, 12.613], [7.202, 4.192, 7.631], [10.064, 4.243, 6.243], [7.826, 3.754, 12.011], [3.423, 6.018, 11.412], [5.148, 2.332, 8.984], [7.341, 6.294, 6.032], [0.371, 0.977, 8.848], [9.102, 2.477, 15.933], [2.285, 0.114, 10.532], [2.702, 7.331, 5.709], [9.688, 4.899, 7.694], [8.979, 2.593, 8.668], [5.714, 4.137, 5.616], [1.927, 5.636, 10.859], [3.759, 4.998, 12.622], [8.208, 5.027, 9.847], [9.943, 1.676, 7.716], [3.322, 7.495, 12.065], [5.21, 1.019, 7.997], [4.604, 10.361, 11.792], [9.932, 0.865, 24.577], [6.427, 9.678, 21.0], [9.999, 4.669, 20.897], [1.183, 3.258, 22.561], [2.935, 4.675, 23.042], [1.183, 2.013, 24.149], [8.188, 7.257, 24.152], [1.219, 3.359, 16.763], [6.435, 4.676, 23.041], [8.115, 8.562, 20.383], [6.736, 2.404, 19.614], [8.083, 3.615, 20.364], [4.548, 9.5, 18.877], [2.374, 8.025, 13.727], [2.314, 5.288, 16.736], [8.194, 8.507, 22.569], [6.096, 9.08, 16.339], [1.184, 5.786, 22.762], [9.936, 9.921, 23.055], [1.186, 8.507, 22.569], [1.067, 3.172, 20.494], [10.01, 9.662, 20.899], [9.939, 8.554, 24.531], [2.934, 8.556, 24.525], [8.184, 2.01, 24.147], [2.932, 3.308, 24.517], [3.611, 9.471, 14.356], [3.375, 5.071, 14.599], [9.933, 3.306, 24.522], [4.683, 0.537, 22.758], [1.34, 6.87, 18.575], [4.403, 7.099, 17.52], [6.369, 4.536, 21.02], [3.197, 7.081, 20.277], [2.896, 0.337, 18.862], [4.842, 8.36, 20.423], [4.686, 5.79, 22.754], [0.751, 9.537, 13.56], [6.432, 3.307, 24.513], [4.257, 1.736, 19.338], [2.932, 9.924, 23.051], [10.03, 5.661, 18.95], [2.939, 6.113, 24.57], [4.615, 4.597, 18.718], [8.186, 0.534, 22.763], [1.105, 4.238, 18.747], [3.574, 0.068, 16.884], [2.9, 9.613, 20.891], [2.934, 0.867, 24.573], [6.53, 7.421, 19.717], [1.182, 0.535, 22.764], [4.681, 3.263, 22.558], [6.434, 9.924, 23.05], [8.089, 9.665, 18.769], [6.436, 6.113, 24.569], [1.864, 8.533, 15.994], [8.19, 3.258, 22.561], [8.187, 5.786, 22.758], [4.064, 8.716, 16.248], [4.804, 3.398, 20.291], [4.682, 2.013, 24.143], [4.687, 7.26, 24.148], [9.935, 6.111, 24.574], [9.936, 4.673, 23.046], [9.636, 2.328, 20.093], [1.186, 7.258, 24.153], [9.79, 7.292, 20.074], [6.437, 8.555, 24.522], [2.923, 4.144, 20.878], [4.685, 8.512, 22.566], [6.432, 0.867, 24.571], [1.247, 8.347, 20.339], [10.017, 0.567, 18.643], [0.975, 6.858, 16.383], [0.046, 2.071, 15.297], [2.474, 3.328, 15.149], [6.209, 2.897, 14.388], [7.541, 6.337, 12.107], [3.153, 5.906, 18.598], [9.665, 6.477, 17.054], [8.146, 5.008, 18.878], [6.773, 6.417, 17.095], [7.081, 10.248, 14.907], [1.666, 1.648, 17.511], [5.255, 4.433, 15.102], [6.18, 0.645, 18.079], [1.316, 9.486, 18.755], [2.207, 0.904, 14.714], [5.759, 1.306, 15.461], [1.431, 6.272, 14.459], [3.859, 7.011, 14.895], [8.804, 8.322, 13.248], [9.698, 3.539, 17.044], [8.061, 3.228, 14.95]]}, "structure_after_r2SCAN": {"cell_angstrom": [10.5, 10.5, 30.0], "elements": "O O O Si O O Si O O Si Si Si O O Si Si O Si O Si O Si Si Si O O Si O Si O O O Si Si O O Si O O Si O O Si O O O O O O O O O O Si O Si Si O O Si O O O O O O O O Si O O O O O O O Hf Hf Hf Hf Hf Hf O Hf O Hf O O O O Hf O Hf O O O Hf O O Hf O O O O O O Hf Hf O O O O Hf Hf O O O O O O O O O O Hf O O O O O Hf Hf Hf Hf O Hf O Hf O O O O O Hf Ac Sn O O Sn O Sn O O Ac Sn O O Ac O Ac O O O O O O", "tags": "1001000010000011101111011111001000101000010000101111001100011000011101012112222121111112122211222211221111112121212121112122212122112222121212211111111111111111111111", "positions_angstrom": [[0.689, 1.406, 19.531], [1.394, 6.51, 7.681], [8.62, 4.161, 5.423], [0.427, 6.31, 11.064], [8.257, 10.079, 8.963], [5.277, 7.773, 5.895], [3.845, 8.242, 6.463], [9.301, 0.424, 6.861], [5.226, 8.336, 10.348], [4.896, 7.31, 9.174], [1.675, 0.043, 9.049], [8.517, 4.153, 8.551], [9.757, 8.275, 7.595], [2.667, 0.768, 8.012], [8.399, 10.442, 10.523], [7.167, 2.454, 11.256], [6.016, 1.888, 12.247], [6.628, 7.547, 6.749], [4.298, 6.017, 9.998], [3.466, 1.062, 11.306], [4.078, 2.015, 10.15], [7.334, 7.408, 13.327], [4.367, 3.67, 6.466], [5.632, 9.307, 11.514], [9.642, 9.657, 11.197], [9.787, 5.394, 11.75], [8.22, 5.222, 11.404], [0.575, 7.619, 12.028], [2.022, 5.938, 6.298], [6.277, 7.185, 8.316], [7.016, 9.965, 11.152], [3.202, 4.806, 6.332], [3.911, 0.792, 7.001], [8.727, 9.536, 7.512], [6.522, 2.654, 9.776], [3.847, 7.892, 8.067], [10.064, 8.83, 12.511], [3.892, 2.138, 6.043], [4.679, 3.568, 8.055], [0.535, 7.675, 8.401], [0.061, 2.708, 6.592], [7.386, 0.404, 15.251], [7.195, 4.681, 6.094], [7.486, 8.92, 6.681], [1.434, 8.998, 8.645], [0.747, 5.16, 5.581], [6.892, 6.736, 14.653], [3.81, 9.864, 6.22], [10.402, 6.982, 9.705], [8.45, 1.479, 11.039], [6.093, 8.675, 13.044], [3.161, 1.883, 12.648], [7.202, 4.192, 7.631], [10.064, 4.243, 6.243], [7.64, 3.836, 11.96], [3.352, 5.901, 11.357], [5.148, 2.332, 8.984], [7.341, 6.294, 6.032], [0.371, 0.977, 8.848], [8.171, 1.922, 15.202], [2.224, 0.244, 10.57], [2.702, 7.331, 5.709], [9.688, 4.899, 7.694], [8.979, 2.593, 8.668], [5.714, 4.137, 5.616], [1.821, 5.564, 10.85], [3.653, 4.818, 12.535], [8.165, 5.066, 9.809], [9.943, 1.676, 7.716], [3.302, 7.351, 12.075], [5.21, 1.019, 7.997], [4.468, 10.334, 11.792], [9.071, 0.957, 24.061], [5.522, 9.72, 20.428], [9.125, 4.731, 20.378], [0.322, 3.35, 22.045], [2.074, 4.768, 22.527], [0.321, 2.105, 23.633], [7.327, 7.35, 23.636], [0.088, 3.24, 16.25], [5.574, 4.769, 22.526], [7.263, 8.563, 19.928], [5.878, 2.438, 19.186], [7.261, 3.639, 19.897], [3.664, 9.372, 18.409], [2.228, 7.932, 13.628], [1.715, 5.024, 16.551], [7.333, 8.599, 22.054], [5.345, 8.829, 16.183], [0.323, 5.878, 22.246], [9.074, 10.014, 22.539], [0.325, 8.6, 22.053], [0.083, 3.137, 20.01], [9.159, 9.674, 20.402], [9.077, 8.646, 24.016], [2.073, 8.648, 24.009], [7.323, 2.103, 23.631], [2.071, 3.4, 24.002], [3.489, 9.34, 14.321], [2.725, 4.88, 14.429], [9.072, 3.399, 24.007], [3.822, 0.63, 22.242], [0.573, 6.727, 18.247], [3.542, 6.989, 17.717], [5.555, 4.585, 20.515], [2.255, 7.072, 20.092], [2.039, 0.325, 18.516], [4.018, 8.202, 19.965], [3.825, 5.882, 22.238], [0.679, 9.52, 13.427], [5.57, 3.399, 23.997], [3.458, 1.586, 19.117], [2.071, 10.016, 22.535], [9.182, 5.662, 18.462], [2.078, 6.205, 24.055], [3.906, 4.445, 18.254], [7.325, 0.626, 22.247], [-0.028, 4.036, 18.203], [2.914, 0.11, 16.606], [2.024, 9.689, 20.38], [2.072, 0.96, 24.058], [5.734, 7.304, 19.454], [0.32, 0.628, 22.248], [3.82, 3.356, 22.043], [5.572, 10.017, 22.535], [7.242, 9.627, 18.289], [5.574, 6.206, 24.054], [1.371, 8.344, 15.724], [7.328, 3.35, 22.045], [7.325, 5.879, 22.243], [3.304, 8.579, 16.466], [4.075, 3.309, 19.864], [3.821, 2.105, 23.627], [3.826, 7.352, 23.633], [9.073, 6.204, 24.059], [9.074, 4.765, 22.531], [8.737, 2.268, 19.795], [0.324, 7.351, 23.637], [8.918, 7.344, 19.485], [5.576, 8.648, 24.007], [2.033, 4.26, 20.166], [3.824, 8.604, 22.051], [5.57, 0.959, 24.055], [0.413, 8.333, 19.9], [9.183, 0.503, 18.2], [0.548, 6.606, 16.076], [-0.824, 1.959, 14.598], [1.46, 3.361, 14.702], [5.366, 2.742, 13.864], [7.351, 6.48, 11.97], [2.299, 5.624, 18.577], [9.303, 5.758, 16.353], [7.352, 4.909, 18.284], [5.65, 5.924, 16.72], [5.612, 9.855, 14.591], [0.862, 1.639, 16.938], [4.512, 4.047, 15.017], [5.352, 0.558, 17.83], [0.538, 9.403, 18.246], [1.795, 0.926, 14.541], [4.772, 1.144, 14.858], [1.117, 6.197, 14.116], [3.453, 6.783, 15.016], [8.752, 8.253, 13.286], [8.58, 2.404, 16.779], [7.116, 3.113, 14.69]]}, "run_times": ["melt and quench of 2 cells with the learned potential PET-MAD, 64 runs (166 atoms): 2,729 to 7,114 s each on 4 vCPUs (AMD EPYC, Intel Xeon).", "r²SCAN relaxation, 127 runs (166 atoms): 375 to 3,554 s each on 16 vCPUs (AMD EPYC, Intel Xeon).", "HSE06 single point, 3 runs (166 atoms): 745 to 1,917 s each on 16 vCPUs (AMD EPYC, Intel Xeon)."]}